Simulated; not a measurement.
{"formula": "PbSn5Cl12", "space_group": "C2/m", "property": "Bader charges", "method": {"name": "r²SCAN+rVV10, with Bader's analysis of the density", "program": "our DFT code", "known_error": "In our tests on over 100 crystals, our DFT code's and VASP's mean charges of an element differed by 0.01 e in the median, and by about 0.3 e at most, in perchlorates, where our DFT code's match a calculation with all the electrons."}, "notes": ["A Bader charge is not an oxidation state: in a salt it's usually smaller, and in an alloy it also counts how the atoms share the space.", "Our own script averages the atoms' charges, and gives any maximum of the density on a bond between two like atoms of a non-metal or metalloid to those atoms.", "The values leave out spin–orbit coupling.", "The remaining notes are on the crystal's structure and ground state.", "Without spin–orbit coupling, the gap in r²SCAN+rVV10 of a halide of Tl or Pb is typically about 10% too narrow."], "structure": {"cell": {"a": 7.444, "b": 12.893, "c": 11.312, "beta": 102.68}, "sites": [["Pb", "2a", 0, 0, 0], ["Sn", "2d", 0, 0.5, 0.5], ["Sn", "4g", 0, 0.3333, 0], ["Sn", "4h", 0, 0.1667, 0.5], ["Cl", "4i", 0.1238, 0, 0.3687], ["Cl", "4i", 0.2939, 0, 0.8682], ["Cl", "8j", 0.1231, 0.3329, 0.3705], ["Cl", "8j", 0.2128, 0.1691, 0.1315]], "relaxed_in": "r²SCAN+rVV10", "starting_structure": "a calculated one from the Alexandria database"}, "values": {"mean_charges_e": {"Pb": 1.34, "Sn": 1.35, "Cl": -0.67}, "mean_basin_volumes_Å3": {"Pb": 24.1, "Sn": 22.9, "Cl": 32.1}}, "ground_state": {"method": "r²SCAN+rVV10", "program": "our DFT code", "energy_above_hull_meV_per_atom": 97, "magnetic_order": "none"}, "run_times": {"this_property": ["Our DFT code, r²SCAN+rVV10 single point with Bader charges (18 atoms, 75 k-points): 12 s on 16 vCPUs (Intel Xeon)."]}}